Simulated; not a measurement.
{"series": "A molecule breaks one of a surface atom's bonds (the etchant: X₂; the proton's relay: none; the surface: Ge(100)-(2×1), with one H on each dimer atom; the site: 1; the bond: to *Ge (a back bond); the atom's end groups: X; the atom's bonds to the solid: 3)", "what_changes": "the halogen X", "about": "These values are gathered from the members' own records, and the series may have further members that aren't given here. A pair of members is compared in the methods that have both. The methods disagree on it if two put it in opposite orders, each by more than any stated margin, and it's otherwise too close to tell if one is within that margin. Signs are counted likewise. A percentage is null where the mean size is within the margin. Agreement between methods doesn't show that they're right.", "quantities": [{"quantity": "the reaction energy, in eV", "methods_and_checks": ["Plane-wave PAW DFT on slabs in VASP 6.6.1, with no zero-point terms. A learned potential proposed the structures, r²SCAN+rVV10 converged them, and any other method is a single point on those. Where 17 saddles from the same search were set against experiments, mostly for small molecules on silicon and metals, r²SCAN+rVV10's energy from the gas was off by 0.38 eV on average (70% of their mean size), and too low in 16. Against seven measured activation energies of eliminations from silanes, halodisilanes and germanes in the gas, r²SCAN+rVV10 with zero-point terms was off by 0.18 eV on average (8%), and missed our mark on the changes between like reactions (0.28 eV off, or about 100% of their mean size). On those molecules ωB97M-V (7%) and CCSD(T) (5%) met our marks. The highest step of one atom's removal didn't predict the measured activation energies of eight whole etches of Si and SiO₂, and missed our mark. Three of those, all by halogens or their atoms, had a stage for which no path to a stable product was found, and the other five were off by 0.8 eV on average (about 80%). These checks, and any counts of repeated searches, are from calculations in our DFT code, another code. The quickest 26 of 28 steps that were searched afresh in both codes had the same sort of outcome, though in one a search found only a part of the path. Their r²SCAN+rVV10 barriers and other energies differed by a mean 0.018 eV (under 2%), and by at most 0.05 eV but for two reaction energies (0.13 and 0.28 eV), whose searches probably found different products. The other 2 weren't compared. RPBE has no dispersion term, so can put a state that dispersion binds, as it does a large adsorbed molecule, far too high. The methods' agreement is therefore also counted without it."], "members": [{"member": "F", "note": "Its own record lists a doubt. A search for the etchant's first reaction there has a record of its own.", "r²SCAN+rVV10": -5.99, "HSE06-D3(BJ)": -5.69, "rev-vdW-DF2": -5.66, "RPBE": -5.1}, {"member": "Br", "note": "Its own record lists a doubt. A search for the etchant's first reaction there has a record of its own.", "r²SCAN+rVV10": -1.08, "HSE06-D3(BJ)": -1.07, "rev-vdW-DF2": -1.12, "RPBE": -0.07}], "agreement": {"margin": 0.03, "all methods but RPBE": {"on_each_member's_sign": {"agree": 2, "disagree": 0}, "on_each_pair's_order": {"agree": 1, "disagree": 0}}, "all methods": {"on_each_member's_sign": {"agree": 2, "disagree": 0}, "on_each_pair's_order": {"agree": 1, "disagree": 0}}, "HSE06-D3(BJ) against r²SCAN+rVV10": {"on_each_member's_sign": {"agree": 2, "disagree": 0}, "on_each_pair's_order": {"agree": 1, "disagree": 0}, "mean_difference": 0.155, "mean_absolute_difference_as_percent_of_the_mean_size": 4.4, "mean_absolute_difference_in_changes_between_members_as_percent_of_their_mean_size": 5.9}, "rev-vdW-DF2 against r²SCAN+rVV10": {"on_each_member's_sign": {"agree": 2, "disagree": 0}, "on_each_pair's_order": {"agree": 1, "disagree": 0}, "mean_difference": 0.145, "mean_absolute_difference_as_percent_of_the_mean_size": 5.2, "mean_absolute_difference_in_changes_between_members_as_percent_of_their_mean_size": 7.5}, "RPBE against r²SCAN+rVV10": {"on_each_member's_sign": {"agree": 2, "disagree": 0}, "on_each_pair's_order": {"agree": 1, "disagree": 0}, "mean_difference": 0.95, "mean_absolute_difference_as_percent_of_the_mean_size": 26.9, "mean_absolute_difference_in_changes_between_members_as_percent_of_their_mean_size": 2.4}}}]}